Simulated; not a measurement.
{"formula": "Y2MnPt3Al4", "space_group": "P-4m2", "property": "Bader charges", "method": {"name": "r²SCAN, with Bader's analysis of the density", "program": "our DFT code", "known_error": "In our tests on over 100 crystals, our DFT code's and VASP's mean charges of an element differed by 0.01 e in the median, and by about 0.3 e at most, in perchlorates, where our DFT code's match a calculation with all the electrons."}, "notes": ["Sites are numbered by element in the order of the structure's list, and are given only where an element's atoms differ by 0.05 e or more.", "A Bader charge is not an oxidation state: in a salt it's usually smaller, and in an alloy it also counts how the atoms share the space.", "Our own script averages the atoms' charges, and gives any maximum of the density on a bond between two like atoms of a non-metal or metalloid to those atoms.", "Electrons between the atoms, as in an electride, count as an atom's unless the density has a maximum there.", "The values leave out spin–orbit coupling.", "The remaining notes are on the crystal's structure and ground state.", "r²SCAN can give a metal moments that are too large, or that the real one lacks, and can choose the wrong order."], "caution": "The crystal's structure or ground state is in some doubt; see the notes after the results.", "values": {"mean_charges_e": {"Y": 1.78, "Mn": -0.09, "Pt": -3.29, "Al": 1.6}, "charges_of_unlike_sites_e": {"Pt1": -2.84, "Pt2": -3.51, "Al1": 1.89, "Al2": 1.9, "Al3": 1.3}, "mean_basin_volumes_Å3": {"Y": 15.6, "Mn": 17.0, "Pt": 33.8, "Al": 8.4}}, "structure": {"cell": {"a": 4.113, "c": 10.853}, "sites": [["Y", "2g", 0, 0.5, 0.2517], ["Mn", "1a", 0, 0, 0], ["Pt", "1b", 0.5, 0.5, 0], ["Pt", "2g", 0, 0.5, 0.6343], ["Al", "1c", 0.5, 0.5, 0.5], ["Al", "1d", 0, 0, 0.5], ["Al", "2g", 0, 0.5, 0.862]], "relaxed_in": "r²SCAN", "starting_structure": "a calculated one from the Alexandria database"}, "ground_state": {"method": "r²SCAN", "program": "our DFT code", "energy_above_hull_meV_per_atom": 35, "magnetic_order": "antiferromagnetic"}, "notes_on_the_results": {"notes": ["The remaining notes are on the crystal's structure and ground state.", "In its magnetic order, a distortion strains the crystal by up to 2.2% and shifts atoms by up to 0.04 Å, which is averaged out in the structure that is given."]}, "run_times": {"this_property": ["Our DFT code, r²SCAN single point with Bader charges (20 atoms, 240 k-points, spin-polarised): 75 s on 16 vCPUs (AMD EPYC)."]}}